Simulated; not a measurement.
{"formula": "Ca2CuN2", "space_group": "I4/mmm", "property": "orbital make-up of the electronic states", "method": {"name": "r²SCAN, with Löwdin's projections of the states", "program": "our DFT code", "known_error": "In our tests on 61 crystals, our DFT code and VASP agreed within 0.05 eV on a centre and 1 point on a share nine times in ten, but another choice of orbitals often changes a share by 10 to 60% of itself, and typically moves a centre by 0.1 eV, or by 0.3 for an early metal's d and 0.7 for a metal's p."}, "notes": ["Our DFT code projects the states on free atoms' orbitals, made orthogonal by Löwdin's method, and our own script averages over energy, so counts and shares are approximate.", "A shell's centre is the mean energy of the middle 80% of its filled states, over all its element's atoms, and its marks are the means around their 10% and 90% points. Its count includes its share of the bonds, so a formally empty shell has one too.", "What a shell has below the lowest energy that is counted, as in the 2s bands of N, O and F, is left out, so its count can be short.", "Energies are from the Fermi level, and states are counted down to −12 eV. A shell may have gaps between its marks, so its centre is a mean and needn't be a level. Weight in a distant band can pull a mark far out, and the centre too.", "Densities of states are of both spins, and are converged to about 5%, except beside narrow peaks and in dips. Those at the Fermi level are averaged over about 0.1 eV, so beside a steep edge they take in its tail.", "The rest of the states lies in shells that aren't named, such as most elements' outer s, or in no orbital, as between the atoms. Most metals' empty p shells aren't projected on, so their neighbours' counts and shares take in part of that weight.", "The empty d shell of Ca is projected on for the shares, and not for the counts.", "The d shell of Ca is wide enough to take in part of the neighbours' states, so its weight at the Fermi level can be too high.", "The remaining notes are on the crystal's structure and ground state.", "r²SCAN can give a metal moments that are too large, or that the real one lacks, and can choose the wrong order."], "caution": "The crystal's structure or ground state is in some doubt; see the notes after the results.", "values": {"filled_shells": {"Cu 3d": {"electrons_per_atom": 9.4, "centre_eV": -3.24, "lower_mark_eV": -4.4, "upper_mark_eV": -1.5}, "N 2p": {"electrons_per_atom": 4.6, "centre_eV": -2.05, "lower_mark_eV": -4.3, "upper_mark_eV": -0.5}}, "states_at_the_fermi_level_per_eV_per_atom": 0.52, "mean_states_per_eV_per_atom_in_ranges_from_the_fermi_level": {"−1.5 to 0 eV": 0.62, "−0.3 to 0 eV": 0.38, "0 to 0.3 eV": 0.42, "0 to 1.5 eV": 0.13}, "shares_at_the_fermi_level_percent": {"N 2p": 59, "Cu 3d": 23, "Ca 3d": 14, "the rest": 3}, "states_at_the_fermi_level_per_eV_per_atom_of_its_element": {"Ca 3d": 0.19, "Cu 3d": 0.61, "N 2p": 0.78}}, "structure": {"cell": {"a": 3.542, "c": 12.278}, "sites": [["Ca", "4e", 0, 0, 0.3436], ["Cu", "2a", 0, 0, 0], ["N", "4e", 0, 0, 0.1459]], "relaxed_in": "r²SCAN", "starting_structure": "a calculated one from the Alexandria database"}, "ground_state": {"method": "r²SCAN", "program": "our DFT code", "energy_above_hull_meV_per_atom": 31, "magnetic_order": "ferromagnetic", "kind_of_order_is_decided_in_this_method": false}, "notes_on_the_results": {"notes": ["Within 1.5 eV of the Fermi level the density of states, per eV and atom and averaged over about 0.1 eV, is highest (0.95) at −1.25 eV. It stays above half of that from −2.38 to −0.93 eV, which reaches beyond those 1.5 eV. Unaveraged, it is under 0.002, as in a gap or a very light band, from about +0.97 to +1.62 eV.", "The remaining notes are on the crystal's structure and ground state.", "The magnetic order is undecided, since the lowest states are too close to rank with confidence."]}, "run_times": {"this_property": ["Our DFT code, r²SCAN single point with density of states, 2 runs (5 atoms, 10×10×10 k-mesh, 19×19×19 k-mesh for the density of states, spin-polarised): 20 to 24 s each on 16 vCPUs (AMD EPYC).", "Of these, the runs added for the analysis of the shells (methods run: r²SCAN) used 6.4 vCPU-minutes.", "Of these, the runs added for the analysis of the Fermi level (methods run: r²SCAN) used 5.3 vCPU-minutes.", "A calculation may also rest on runs that weren't added for it."]}}